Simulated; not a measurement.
{"formula": "LuTa3O9", "space_group": "Pnma", "property": "electric field gradients and quadrupole couplings", "method": {"name": "r²SCAN", "program": "dft", "known_error": "In our tests on 74 crystals, 83 quadrupole couplings of various elements lay typically 10% from the measured ones, and within 25% four times in five, though small ones can be far off."}, "notes": ["The gradients are for atoms at rest. Vzz is the tensor's principal value of largest size. A coupling is the size of eQVzz/h, for the isotope's tabulated quadrupole moment Q (Stone, IAEA, INDC(NDS)-0833, 2021). A site's number counts its element's sites in the structure's order.", "Spin–orbit coupling is left out, which can move the gradients at and beside Lu and Ta. In our tests it moved some heavy elements' by next to nothing, and Bi's in Bi₂Se₃ by over half.", "The remaining notes are on the crystal's structure and ground state.", "In a wide-gap oxide of Ti, V, Nb, Ta, Mo or W, the gap in r²SCAN is typically 0 to 15% below the measured edge of absorption, by our tests."], "caution": "Some of these results are doubtful; see the notes after them.", "structure": {"cell": {"a": 6.365, "b": 7.535, "c": 12.423}, "sites": [["Lu", "4c", 0.0594, 0.25, 0.4651], ["Ta", "4a", 0, 0, 0], ["Ta", "8d", 0.1948, 0.0027, 0.7116], ["O", "4c", 0.1469, 0.25, 0.663], ["O", "4c", 0.3023, 0.25, 0.1903], ["O", "4c", 0.4226, 0.25, 0.4702], ["O", "8d", 0.0075, 0.0505, 0.8423], ["O", "8d", 0.1136, 0.0426, 0.3315], ["O", "8d", 0.2016, 0.534, 0.5344]], "relaxed_in": "r²SCAN", "starting_structure": "a calculated one from the Materials Project"}, "values": {"sites": {"Lu": {"Vzz_1e21_V_per_m2": 14.3, "asymmetry": 0.63, "isotope": "175Lu", "quadrupole_coupling_size_MHz": 1206, "highest_NQR_line_MHz": 247}, "Ta1": {"Vzz_1e21_V_per_m2": -25.9, "asymmetry": 0.91, "isotope": "181Ta", "quadrupole_coupling_size_MHz": 1987, "highest_NQR_line_MHz": 388}, "Ta2": {"Vzz_1e21_V_per_m2": -30.6, "asymmetry": 0.59, "isotope": "181Ta", "quadrupole_coupling_size_MHz": 2343, "highest_NQR_line_MHz": 484}, "O1": {"Vzz_1e21_V_per_m2": -3.34, "asymmetry": 0.67, "Vzz_axis": "at 90° to its shortest bond (to Ta)", "isotope": "17O", "quadrupole_coupling_size_MHz": 2.07, "highest_NQR_line_MHz": 0.578}, "O2": {"Vzz_1e21_V_per_m2": 4.06, "asymmetry": 0.83, "Vzz_axis": "along b (towards a neighbouring Ta)", "isotope": "17O", "quadrupole_coupling_size_MHz": 2.52, "highest_NQR_line_MHz": 0.684}, "O3": {"Vzz_1e21_V_per_m2": -2.52, "asymmetry": 0.24, "Vzz_axis": "at 87° to its shortest bond (to Ta)", "isotope": "17O", "quadrupole_coupling_size_MHz": 1.56, "highest_NQR_line_MHz": 0.463}, "O4": {"Vzz_1e21_V_per_m2": -2.89, "asymmetry": 0.69, "Vzz_axis": "at 74° to its shortest bond (to Ta)", "isotope": "17O", "quadrupole_coupling_size_MHz": 1.79, "highest_NQR_line_MHz": 0.498}, "O5": {"Vzz_1e21_V_per_m2": -3.82, "asymmetry": 0.65, "Vzz_axis": "at 73° to its shortest bond (to Ta)", "isotope": "17O", "quadrupole_coupling_size_MHz": 2.36, "highest_NQR_line_MHz": 0.662}, "O6": {"Vzz_1e21_V_per_m2": 2.88, "asymmetry": 0.45, "Vzz_axis": "at 77° to its shortest bond (to Ta)", "isotope": "17O", "quadrupole_coupling_size_MHz": 1.78, "highest_NQR_line_MHz": 0.515}}}, "ground_state": {"method": "r²SCAN", "program": "dft", "energy_above_hull_meV_per_atom": 21, "magnetic_order": "none"}, "notes_on_the_results": {"notes": ["By Löwdin's projections, O1's p orbital along the axis of Vzz holds 1.70 electrons, and the two across it 1.64 each on average; O2's p orbital along the axis of Vzz holds 1.56 electrons, and the two across it 1.68 each on average; O5's p orbital along the axis of Vzz holds 1.71 electrons, and the two across it 1.62 each on average. These counts move charge from anions to cations, so they compare only between sites with like neighbours, and to about 0.03 electron. In our tests an imbalance of under 0.2 electron followed the gradient poorly.", "Where the asymmetry is near 1, Vzz's sign and axis say little.", "The remaining notes are on the crystal's structure and ground state.", "Another structure of this formula, one from the Materials Project in space group P2_1/m, lies 16 meV per atom below the crystal."]}, "run_times": {"this_property": ["r²SCAN single point with electric field gradients (52 atoms, 90 k-points): 31 s on 16 vCPUs (AMD EPYC).", "r²SCAN single point (52 atoms, 90 k-points): 42 s on 16 vCPUs (AMD EPYC).", "Together these used 19 vCPU-minutes."]}}